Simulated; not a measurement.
{"formula": "ZrCu3Ga", "space_group": "P2_1/m", "property": "electric field gradients and quadrupole couplings", "method": {"name": "r²SCAN", "program": "dft", "known_error": "In our tests on 74 crystals, 83 quadrupole couplings of various elements lay typically 10% from the measured ones, and within 25% four times in five, though small ones can be far off."}, "notes": ["The gradients are for atoms at rest. Vzz is the tensor's principal value of largest size. A coupling is the size of eQVzz/h, for the isotope's tabulated quadrupole moment Q (Stone, IAEA, INDC(NDS)-0833, 2021). A site's number counts its element's sites in the structure's order."], "caution": "Some of these results are doubtful; see the notes after them.", "structure": {"cell": {"a": 5.707, "b": 4.077, "c": 6.609, "beta": 110.54}, "sites": [["Zr", "2e", 0.1697, 0.25, 0.1973], ["Cu", "2e", 0.1651, 0.25, 0.7758], ["Cu", "2e", 0.4992, 0.25, 0.6239], ["Cu", "2e", 0.636, 0.25, 0.021], ["Ga", "2e", 0.7937, 0.25, 0.4333]], "relaxed_in": "r²SCAN", "starting_structure": "a calculated one from the Alexandria database"}, "values": {"sites": {"Zr": {"Vzz_1e21_V_per_m2": -2.85, "asymmetry": 0.4, "isotope": "91Zr", "quadrupole_coupling_size_MHz": 12.1, "highest_NQR_line_MHz": 3.53}, "Cu1": {"Vzz_1e21_V_per_m2": 2.08, "asymmetry": 0.48, "Vzz_axis": "at 82° to its shortest bond (to Cu)", "isotope": "63Cu", "quadrupole_coupling_size_MHz": 11.0, "highest_NQR_line_MHz": 5.73}, "Cu2": {"Vzz_1e21_V_per_m2": -2.34, "asymmetry": 0.85, "Vzz_axis": "at 20° to its shortest bond (to Ga)", "isotope": "63Cu", "quadrupole_coupling_size_MHz": 12.5, "highest_NQR_line_MHz": 6.94}, "Cu3": {"Vzz_1e21_V_per_m2": 1.45, "asymmetry": 0.81, "Vzz_axis": "at 47° to its shortest bond (to Cu)", "isotope": "63Cu", "quadrupole_coupling_size_MHz": 7.71, "highest_NQR_line_MHz": 4.26}, "Ga": {"Vzz_1e21_V_per_m2": -4.38, "asymmetry": 0.84, "isotope": "69Ga", "quadrupole_coupling_size_MHz": 18.1, "highest_NQR_line_MHz": 10.1}}}, "ground_state": {"method": "r²SCAN", "program": "dft", "energy_above_hull_meV_per_atom": 97, "magnetic_order": "none"}, "notes_on_the_results": {"notes": ["By Löwdin's projections, Cu1's d orbitals hold 9.68 electrons, and dxy + dx²−y² − (dxz + dyz)/2 − dz² is +0.01, with z along the axis of Vzz; Cu2's d orbitals hold 9.70 electrons, and dxy + dx²−y² − (dxz + dyz)/2 − dz² is −0.01, with z along the axis of Vzz; Cu3's d orbitals hold 9.71 electrons, and dxy + dx²−y² − (dxz + dyz)/2 − dz² is +0.01, with z along the axis of Vzz. These counts move charge from anions to cations, so they compare only between sites with like neighbours, and to about 0.03 electron. A positive imbalance makes Vzz more positive, but uneven p orbitals, which aren't counted, often outweigh it.", "At Zr and Ga, a coarser mesh of k-points may change the gradient by up to a quarter, or by 0.04 × 10²¹ V/m² where it is small.", "Where the asymmetry is near 1, Vzz's sign and axis say little."]}, "run_times": {"this_property": ["r²SCAN single point with electric field gradients, 2 runs (10 atoms): 38 s (1,320 k-points) and 65 s (2,856 k-points) on 16 vCPUs (Intel Xeon).", "r²SCAN single point (10 atoms, 616 k-points): 43 s on 16 vCPUs (Intel Xeon).", "Together these used 39 vCPU-minutes."]}}